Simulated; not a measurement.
{"formula": "TlC3H2S", "space_group": "P-1", "property": "effective masses", "method": {"name": "r²SCAN without spin–orbit coupling or phonons, as the bare bands' conductivity masses, averaged over each edge's carriers at 300 K", "program": "The DFT code and BoltzTraP2 26.3.1", "known_error": "Without spin–orbit coupling, masses in compounds of Tl, Pb, Bi, Po or At can be far off, and in our tests on two lead chalcogenides were about four times the measured ones or more."}, "notes": ["A carrier's mass is the harmonic mean over directions.", "The distance to the next band is the least at one k-point, among the states within 0.1 eV of the edge.", "Spin–orbit coupling on its heavy atoms can change the masses markedly.", "Coordinates of k are in the reciprocal axes of the conventional cell.", "The remaining notes are on the crystal's structure and ground state.", "The gap in r²SCAN is typically 20 to 30% too narrow, by our tests.", "With spin–orbit coupling a gap in r²SCAN is usually too narrow, so it needn't be nearer the real one than the gap without."], "structure": {"cell": {"a": 6.598, "b": 6.981, "c": 9.55, "alpha": 71.03, "beta": 86.77, "gamma": 89.52}, "sites": [["Tl", "2i", 0.0426, 0.1181, 0.1377], ["Tl", "2i", 0.4995, 0.384, 0.8578], ["C", "2i", 0.0182, 0.5187, 0.3473], ["C", "2i", 0.1168, 0.3611, 0.6], ["C", "2i", 0.1346, 0.3789, 0.4507], ["C", "2i", 0.3637, 0.8625, 0.5953], ["C", "2i", 0.3782, 0.8824, 0.4457], ["C", "2i", 0.4849, 0.9793, 0.6534], ["H", "2i", 0.2092, 0.2514, 0.6768], ["H", "2i", 0.2567, 0.7531, 0.6684], ["H", "2i", 0.2825, 0.7879, 0.4059], ["H", "2i", 0.2396, 0.2819, 0.4147], ["S", "2i", 0.0407, 0.5401, 0.1577], ["S", "2i", 0.4614, 0.9589, 0.8425]], "relaxed_in": "r²SCAN", "starting_structure": "a measured one from the Crystallography Open Database"}, "values": {"electron_mass_mₑ": 0.7, "electron_masses_by_direction_mₑ": {"at 16° from b": 0.35, "at 19° from the normal to the ab plane": 1.0, "at 7° from the normal to the bc plane": 2.2}, "electron_density_of_states_mass_mₑ": 1.4, "effective_density_of_conduction_states_at_300_K_per_cm3": 4.4e+19, "conduction_bottom_at": "near k = (0.01, 0.46, 0.33)", "distance_to_the_next_conduction_band_eV": 0.02, "hole_mass_mₑ": 1.5, "hole_masses_by_direction_mₑ": {"at 2° from the normal to the bc plane": 0.67, "at 10° from the normal to the ab plane": 3.1, "at 10° from b": 7.6}, "hole_density_of_states_mass_mₑ": 3.7, "effective_density_of_valence_states_at_300_K_per_cm3": 1.8e+20, "valence_top_at": "near k = (0.47, 0.18, −0.23)", "distance_to_the_next_valence_band_eV": 0.02}, "ground_state": {"method": "r²SCAN", "program": "dft", "energy_above_hull_meV_per_atom": 143, "magnetic_order": "none"}, "run_times": {"this_property": ["r²SCAN single point with band energies, 6 runs (28 atoms, 24 k-points): from 8 s (bands at 2 k-points) to 27 s (bands at 320 k-points) on 16 vCPUs (AMD EPYC), summing to 1.8 min.", "BoltzTraP2, band interpolation and Boltzmann transport (28 atoms, 6 bands, 569 irreducible k-points): 6 s on 4 vCPUs (Intel Xeon).", "Together these used 30 vCPU-minutes."]}}